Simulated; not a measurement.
{"formula": "BaSr2Ca6", "space_group": "P4_2/mnm", "property": "electric field gradients and quadrupole couplings", "method": {"name": "r²SCAN", "program": "dft", "known_error": "In our tests on 74 crystals, 83 quadrupole couplings of various elements lay typically 10% from the measured ones, and within 25% four times in five, though small ones can be far off."}, "notes": ["The gradients are for atoms at rest. Vzz is the tensor's principal value of largest size. A coupling is the size of eQVzz/h, for the isotope's tabulated quadrupole moment Q (Stone, IAEA, INDC(NDS)-0833, 2021). A site's number counts its element's sites in the structure's order."], "caution": "Some of these results are doubtful; see the notes after them.", "structure": {"cell": {"a": 12.182, "c": 5.867}, "sites": [["Ba", "2a", 0, 0, 0], ["Sr", "4f", 0.3296, 0.3296, 0], ["Ca", "4g", 0.3276, 0.6724, 0], ["Ca", "8i", 0.0014, 0.6588, 0]], "relaxed_in": "r²SCAN", "starting_structure": "a calculated one from the Alexandria database"}, "values": {"sites": {"Ba": {"Vzz_1e21_V_per_m2": -2.5, "asymmetry": 0.41, "Vzz_axis": "at right angles to c", "isotope": "137Ba", "quadrupole_coupling_size_MHz": 14.3, "highest_NQR_line_MHz": 7.33}, "Sr": {"Vzz_1e21_V_per_m2": -0.95, "asymmetry": 0.28, "isotope": "87Sr", "quadrupole_coupling_size_MHz": 6.98, "highest_NQR_line_MHz": 1.16}, "Ca1": {"Vzz_1e21_V_per_m2": -0.45, "asymmetry": 0.58, "isotope": "43Ca", "quadrupole_coupling_size_MHz": 0.445, "highest_NQR_line_MHz": 0.092}, "Ca2": {"Vzz_1e21_V_per_m2": 0.27, "asymmetry": 0.95, "isotope": "43Ca", "quadrupole_coupling_size_MHz": 0.268, "highest_NQR_line_MHz": 0.052}}}, "ground_state": {"method": "r²SCAN", "program": "dft", "energy_above_hull_meV_per_atom": 32, "magnetic_order": "none"}, "notes_on_the_results": {"notes": ["At Sr, Ca1 and Ca2, a coarser mesh of k-points may change the gradient by up to a quarter, or by 0.04 × 10²¹ V/m² where it is small.", "Where the asymmetry is near 1, Vzz's sign and axis say little."]}, "run_times": {"this_property": ["r²SCAN single point with electric field gradients, 2 runs (18 atoms): 18 s (108 k-points) and 26 s (216 k-points) on 16 vCPUs (AMD EPYC)."]}}